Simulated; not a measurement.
{"formula": "RhPTe", "space_group": "Pbca", "property": "lattice thermal conductivity", "of": {"temperature_K": 300}, "method": {"name": "the phonons' Boltzmann equation with three-phonon, four-phonon and isotope scattering, and wave-like tunnelling between branches, on forces from r²SCAN", "program": "The DFT code, phono3py 4.13 and FourPhonon 1.3, with our own scripts for the force constants", "known_error": "In our test of r²SCAN near 300 K on 44 crystals that are bonded in three dimensions, it lay typically 13% above single crystals' measured values and 50% above polycrystals', and one in ten was off by a factor of 2."}, "notes": ["The conductivity is a mean over directions, for the perfect lattice as it is at 0 K, whether or not that survives to this temperature.", "The force constants were fitted to the forces in 58 randomly displaced supercells, with Born charges found by perturbation theory with r²SCAN.", "The strongest bonds set the cubic forces' share, which says little of a loosely held atom.", "The carriers' medians are weighted by the heat that each mode carries, and that of the free path needn't be the product of the other two. These medians follow whichever modes still carry the heat, so more scattering can raise them.", "Branches are counted from the lowest at each wavevector.", "The phonons' mesh has 315 wavevectors, and a listed mode's share of the heat is that of all its equivalent wavevectors together. The modes nearest Γ also stand for the longer waves that the mesh misses, so their shares, and those of the lowest frequencies, depend on the mesh.", "Tunnelling between branches is in the conductivity, and is left out of the shares of the heat and of the medians.", "The grains' walls are taken to scatter every phonon. The values by axis within one grain include tunnelling.", "The crystal is taken as perfectly ordered, and any mixing of its elements on one kind of site, as in a solid solution, would usually lower the conductivity, and greatly if their masses differ widely.", "Wavevectors q are in the reciprocal axes of the conventional cell.", "The values leave out spin–orbit coupling."], "caution": "Some of these results are doubtful; see the notes after them.", "structure": {"cell": {"a": 6.067, "b": 6.173, "c": 12.196}, "sites": [["Rh", "8c", 0.0211, 0.1771, 0.1145], ["P", "8c", 0.1272, 0.6769, 0.5632], ["Te", "8c", 0.1165, 0.0725, 0.3258]], "relaxed_in": "r²SCAN", "starting_structure": "a calculated one from the Alexandria database"}, "values": {"conductivity_W_per_m_K": 20, "conductivity_by_axis_W_per_m_K": {"a": 21, "b": 22, "c": 16}, "isotopically_pure_conductivity_W_per_m_K": 21, "conductivity_in_100_nm_grains_W_per_m_K": 9.2, "conductivity_by_axis_within_one_100_nm_grain_W_per_m_K": {"a": 9.5, "b": 10, "c": 7.6}, "frequency_below_which_heat_is_carried_in_100_nm_grains_cm-1": {"50%": 89, "90%": 145}, "percent_of_heat_by_the_lowest_three_branches_in_100_nm_grains": 47, "lattice_thermal_diffusivity_mm2_per_s": 10, "isochoric_heat_capacity_MJ_per_m3_K": 1.96, "heat_carriers": {"median_free_path_nm": 110, "median_speed_km_per_s": 2.9, "median_lifetime_ps": 38, "percent_of_heat_capacity_that_carries_half_the_heat": 2.0}, "frequency_below_which_heat_is_carried_cm-1": {"50%": 74, "90%": 120}, "percent_of_heat_by_frequency_cm-1": {"0 to 40": 18, "40 to 60": 18, "60 to 80": 20, "80 to 100": 24, "100 to 120": 11, "120 to 140": 4, "140 to 160": 2, "over 160": 3}, "percent_of_heat_by_branch": {"1": 23, "2": 19, "3": 20, "4": 8, "5": 8, "6": 4, "7 to 72": 17}, "modes_that_carry_the_most_heat": [{"branch": 3, "at": "q = (1/9, 1/7, 1/5)", "equivalent_wavevectors": 8, "frequency_cm-1": 61, "speed_km_per_s": 5.1, "lifetime_ps": 43, "percent_of_heat": 1.9}, {"branch": 3, "at": "q = (1/9, 0, 0)", "equivalent_wavevectors": 2, "frequency_cm-1": 38, "speed_km_per_s": 6.0, "lifetime_ps": 100, "percent_of_heat": 1.9}, {"branch": 3, "at": "q = (1/9, 0, 1/5)", "equivalent_wavevectors": 4, "frequency_cm-1": 46, "speed_km_per_s": 5.5, "lifetime_ps": 62, "percent_of_heat": 1.6}, {"branch": 1, "at": "q = (0, 1/7, 0)", "equivalent_wavevectors": 2, "frequency_cm-1": 22, "speed_km_per_s": 2.8, "lifetime_ps": 260, "percent_of_heat": 1.4}, {"branch": 3, "at": "q = (0, 1/7, 1/5)", "equivalent_wavevectors": 4, "frequency_cm-1": 52, "speed_km_per_s": 5.3, "lifetime_ps": 48, "percent_of_heat": 1.4}, {"branch": 3, "at": "q = (1/9, 1/7, 0)", "equivalent_wavevectors": 4, "frequency_cm-1": 55, "speed_km_per_s": 5.3, "lifetime_ps": 49, "percent_of_heat": 1.4}, {"branch": 3, "at": "q = (0, 1/7, 0)", "equivalent_wavevectors": 2, "frequency_cm-1": 46, "speed_km_per_s": 5.8, "lifetime_ps": 61, "percent_of_heat": 1.4}, {"branch": 2, "at": "q = (1/9, 1/7, 1/5)", "equivalent_wavevectors": 8, "frequency_cm-1": 41, "speed_km_per_s": 3.5, "lifetime_ps": 62, "percent_of_heat": 1.3}], "heat_capacity_weighted_anharmonic_linewidth_percent_of_frequency": 0.28, "cubic_forces_at_classical_thermal_displacements_percent_of_harmonic": 12, "four_phonon_percent_of_heat_carrying_phonons_scattering": 3, "tunnelling_percent_of_conductivity": 1}, "ground_state": {"method": "r²SCAN", "program": "dft", "energy_above_hull_meV_per_atom": 0, "magnetic_order": "none"}, "notes_on_the_results": {"notes": ["The conductivity would be 3% higher without four-phonon scattering, and 1% lower in the relaxation-time approximation.", "Our own correction for the longest sound waves, which phono3py's mesh samples poorly, gives 10% of the conductivity.", "By the fitted force constants, the lowest optical mode at Γ is 72 cm⁻¹, moving the atoms mostly along b, with 65% of its kinetic energy on Te and 28% on Rh; and the lowest mode of the waves that double the cell, at q = (0, 0, 1/2), is 39 cm⁻¹, moving the atoms mostly along b, with 51% of its kinetic energy on Te, 38% on Rh and 11% on P. Under 40 cm⁻¹ the fit can be off by tens of cm⁻¹, and can hide a weak instability. A mode can be low because its atoms are heavy, so these shares needn't show which atom is held most loosely.", "A separate calculation of its harmonic spectrum, by frozen waves, found no imaginary mode at its own wavevectors.", "The remaining notes are on the crystal's structure and ground state.", "Learned potentials relaxed some other structures of this formula and put them higher, and DFT didn't calculate them, so one may still be lower.", "Without spin–orbit coupling, a narrow gap in r²SCAN of a compound of Sb, Te, Hg or Tl can be too wide as well as too narrow."]}, "run_times": {"this_property": ["Drawing of randomly displaced supercells: 2 s on 4 vCPUs (Intel Xeon).", "r²SCAN single point, 62 runs: from 14 s (96 atoms, 4 k-points) to 2.7 min (120 atoms, 8 k-points) on 16 vCPUs, summing to 54 min.", "r²SCAN DFPT permittivity and Born charges with their ground state (24 atoms, 48 k-points, further k-points of its own for the field's response): 4.1 min on 16 vCPUs (Intel Xeon).", "phono3py and FourPhonon, phonon Boltzmann transport with three-phonon scattering and randomly sampled four-phonon processes, after a fit of force constants to given forces (24 atoms, 315 three-phonon q-points): 4.0 min on 16 vCPUs (AMD EPYC).", "Together these used 17 vCPU-hours."]}}